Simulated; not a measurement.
{"formula": "In2Bi3", "space_group": "P1", "property": "orbital make-up of the electronic states", "method": {"name": "r²SCAN+rVV10, with Löwdin's projections of the states", "program": "our DFT code", "known_error": "In our tests on 61 crystals, our DFT code and VASP agreed within 0.05 eV on a centre and 1 point on a share nine times in ten, but another choice of orbitals often changes a share by 10 to 60% of itself, and typically moves a centre by 0.1 eV, or by 0.3 for an early metal's d and 0.7 for a metal's p."}, "notes": ["Our DFT code projects the states on free atoms' orbitals, made orthogonal by Löwdin's method, and our own script averages over energy, so counts and shares are approximate.", "A shell's centre is the mean energy of the middle 80% of its filled states, over all its element's atoms, and its marks are the means around their 10% and 90% points. Its count includes its share of the bonds, so a formally empty shell has one too.", "Energies are from the Fermi level, and states are counted down to −17 eV. A shell may have gaps between its marks, so its centre is a mean and needn't be a level. Weight in a distant band can pull a mark far out, and the centre too.", "Densities of states are of both spins, and are converged to about 5%, except beside narrow peaks and in dips. Those at the Fermi level are averaged over about 0.1 eV, so beside a steep edge they take in its tail.", "The rest of the states lies in shells that aren't named, such as most elements' outer s, or in no orbital, as between the atoms.", "These states are calculated without spin–orbit coupling, which would split Bi 6p and In 5p."], "values": {"filled_shells": {"In 5s": {"electrons_per_atom": 1.4, "centre_eV": -4.77, "lower_mark_eV": -7.9, "upper_mark_eV": -1.2}, "In 5p": {"electrons_per_atom": 1.7, "centre_eV": null, "lower_mark_eV": null, "upper_mark_eV": -0.6}, "Bi 6s": {"electrons_per_atom": 1.8, "centre_eV": -10.75, "lower_mark_eV": -12.3, "upper_mark_eV": -5.8}, "Bi 6p": {"electrons_per_atom": 3.1, "centre_eV": -2.63, "lower_mark_eV": -6.2, "upper_mark_eV": -0.5}}, "states_at_the_fermi_level_per_eV_per_atom": 0.48, "mean_states_per_eV_per_atom_in_ranges_from_the_fermi_level": {"−1.5 to 0 eV": 0.57, "−0.3 to 0 eV": 0.53, "0 to 0.3 eV": 0.44, "0 to 1.5 eV": 0.49}, "shares_at_the_fermi_level_percent": {"Bi 6p": 64, "In 5p": 22, "In 5s": 8, "Bi 6s": 4, "the rest": 2}, "states_at_the_fermi_level_per_eV_per_atom_of_its_element": {"In 5s": 0.092, "In 5p": 0.27, "Bi 6s": 0.032, "Bi 6p": 0.51}}, "structure": {"cell": {"a": 7.029, "b": 6.887, "c": 8.133, "alpha": 103.12, "beta": 103.87, "gamma": 116.83}, "sites": [["In", "1a", 0, 0, 0], ["In", "1a", 0.0287, 0.893, 0.4917], ["In", "1a", 0.1758, 0.5415, 0.7837], ["In", "1a", 0.6429, 0.1463, 0.2775], ["Bi", "1a", 0.1789, 0.7069, 0.2005], ["Bi", "1a", 0.1778, 0.3627, 0.3904], ["Bi", "1a", 0.4259, 0.113, 0.8863], ["Bi", "1a", 0.6092, 0.6437, 0.0788], ["Bi", "1a", 0.702, 0.5184, 0.6037], ["Bi", "1a", 0.7394, 0.0564, 0.6757]], "relaxed_in": "r²SCAN+rVV10", "starting_structure": "a calculated one from the Alexandria database"}, "ground_state": {"method": "r²SCAN+rVV10", "program": "our DFT code", "energy_above_hull_meV_per_atom": 114, "magnetic_order": "none"}, "notes_on_the_results": {"notes": ["Part of In 5p lies far down, among the s bands, which pull its lower mark down to −11.6 eV, and can pull its centre too, which comes out at −3.89 eV, so neither is given as a value.", "Within 1.5 eV of the Fermi level the density of states, per eV and atom and averaged over about 0.1 eV, is highest (0.63) at −1.25 eV. Within 1.5 eV of the Fermi level it is lowest (0.42) at +0.20 eV.", "The remaining notes are on the crystal's structure and ground state.", "The crystal's structure is within 0.1 Å of space group Cc."]}, "run_times": {"this_property": ["Our DFT code, r²SCAN+rVV10 single point with density of states (10 atoms, 180 k-points, 1,296-point k-mesh for the density of states): 4.5 min on 16 vCPUs (Intel Xeon)."]}}